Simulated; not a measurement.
{"formula": "PrSbO4", "space_group": "P2_1/c", "property": "elastic stiffness", "method": {"name": "r²SCAN, from the stresses under strains of about 1% with the atoms relaxed, at 0 K", "program": "our DFT code", "known_error": "In our tests of r²SCAN on semiconductors and insulators without moments, the bulk modulus was typically 6% from the measured one (167 crystals), and the shear modulus 4%, mostly too high (57)."}, "notes": ["The constants are the independent ones, in Voigt's notation, with x along a and y in the plane of a and b.", "The first three moduli are a polycrystal's, as Hill's means of Reuss's and Voigt's bounds, and they give the sound speeds and the Debye temperature. The hydrostatic bulk modulus is a single crystal's, in the limit of zero pressure. The minimum conductivity is Cahill's estimate of what vibrations alone would carry in the same solid fully disordered, at high temperature, and isn't the crystal's.", "An elastically stable crystal can still have unstable vibrations.", "With 4f held in the core, any softening from those electrons' order or their response to a strain is left out. In our tests on 19 such crystals of trivalent lanthanides, eight of them elements, the bulk modulus was typically 4% from the measured one.", "The values leave out spin–orbit coupling.", "The remaining notes are on the crystal's structure and ground state.", "Pr is calculated as trivalent, with its 4f electrons held in the core, so their moment and levels are left out. Its PAW file is pslibrary's, regenerated with an added f projector that was set by agreement with VASP.", "Pr's filled 4f level can really lie above the anions' bands, and narrow the gap greatly.", "The gap in r²SCAN is usually too narrow, unless a real 4f level lies inside it.", "The ground state's values with spin–orbit coupling are our DFT code's without it, plus the changes that VASP finds in r²SCAN, since our DFT code can't add it with our PAW files that hold 4f electrons in the core."], "caution": "Some of these results are doubtful; see the notes after them.", "structure": {"cell": {"a": 7.696, "b": 5.564, "c": 7.724, "beta": 100.81}, "sites": [["Pr", "4e", 0.1532, 0.2262, 0.4014], ["Sb", "4e", 0.3361, 0.7322, 0.1999], ["O", "4e", 0.1212, 0.5246, 0.1735], ["O", "4e", 0.1721, 0.5052, 0.6321], ["O", "4e", 0.333, 0.6472, 0.9467], ["O", "4e", 0.4412, 0.0872, 0.7936]], "relaxed_in": "r²SCAN", "starting_structure": "a calculated one from the Materials Project"}, "values": {"bulk_modulus_GPa": 155, "shear_modulus_GPa": 41.1, "young_modulus_GPa": 113, "poisson_ratio": 0.38, "elastically_stable": true, "elastic_constants_GPa": {"C11": 209, "C12": 97.6, "C13": 88.0, "C22": 298, "C23": 127, "C33": 291, "C44": 111, "C55": 54.8, "C66": 3.9, "C15": 1.9, "C25": 7.2, "C35": -7.1, "C46": -2.9}, "density_g_per_cm3": 6.68, "hydrostatic_bulk_modulus_GPa": 151, "bulk_modulus_bounds_GPa": [151, 158], "shear_modulus_bounds_GPa": [15.8, 66.3], "universal_anisotropy_index": 16, "bulk_over_shear_modulus": 3.76, "young_moduli_along_x_y_z_GPa": [167, 221, 223], "linear_compressibilities_along_x_y_z_per_TPa": [3.34, 1.51, 1.76], "longitudinal_sound_speed_km_per_s": 5.6, "transverse_sound_speed_km_per_s": 2.48, "mean_sound_speed_km_per_s": 2.8, "debye_temperature_K": 350, "minimum_lattice_thermal_conductivity_W_per_m_K": 1.0}, "ground_state": {"method": "r²SCAN", "program": "our DFT code", "energy_above_hull_meV_per_atom": 0, "magnetic_order_without_4f_moments": "none"}, "notes_on_the_results": {"notes": ["The crystal is so anisotropic that its polycrystal's shear modulus, and what follows from that, is only a rough guide.", "The remaining notes are on the crystal's structure and ground state.", "Only estimates put some other structures of this formula higher, so one may still be lower. They rest partly on a stored DFT result in our DFT code's r²SCAN+rVV10, shifted by a fit to the scale of our DFT code's r²SCAN, and partly on a structure that a learned potential relaxed, and DFT didn't."]}, "run_times": {"this_property": ["Our DFT code, r²SCAN relaxation in a fixed cell for the elastic constants, 9 runs (24 atoms, 54 k-points): from 17 s (4 steps) to 27 s (6 steps) on 16 vCPUs (AMD EPYC), summing to 3.4 min."]}}